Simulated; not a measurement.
{"formula": "La2SnBr8", "space_group": "C2/m", "property": "Bader charges", "method": {"name": "r²SCAN+rVV10, with Bader's analysis of the density", "program": "our DFT code", "known_error": "In our tests on over 100 crystals, our DFT code's and VASP's mean charges of an element differed by 0.01 e in the median, and by about 0.3 e at most, in perchlorates, where our DFT code's match a calculation with all the electrons."}, "notes": ["Sites are numbered by element in the order of the structure's list, and are given only where an element's atoms differ by 0.05 e or more.", "A Bader charge is not an oxidation state: in a salt it's usually smaller, and in an alloy it also counts how the atoms share the space.", "Our own script averages the atoms' charges, and gives any maximum of the density on a bond between two like atoms of a non-metal or metalloid to those atoms.", "The values leave out spin–orbit coupling.", "The remaining notes are on the crystal's structure and ground state.", "The gap of a halide in r²SCAN+rVV10 is typically 25 to 35% too narrow, by our tests."], "structure": {"cell": {"a": 21.644, "b": 4.271, "c": 7.728, "beta": 90.85}, "sites": [["La", "4i", 0.3395, 0, 0.6716], ["Sn", "2a", 0, 0, 0], ["Br", "4i", 0.1084, 0, 0.5445], ["Br", "4i", 0.1385, 0, 0.0383], ["Br", "4i", 0.264, 0, 0.3126], ["Br", "4i", 0.4824, 0, 0.7404]], "relaxed_in": "r²SCAN+rVV10", "starting_structure": "a calculated one from the Alexandria database"}, "values": {"mean_charges_e": {"La": 2.01, "Sn": 1.2, "Br": -0.65}, "charges_of_unlike_sites_e": {"Br1": -0.65, "Br2": -0.67, "Br3": -0.69, "Br4": -0.61}, "mean_basin_volumes_Å3": {"La": 21.4, "Sn": 23.5, "Br": 36.0}}, "ground_state": {"method": "r²SCAN+rVV10", "program": "our DFT code", "energy_above_hull_meV_per_atom": 45, "magnetic_order": "none"}, "run_times": {"this_property": ["Our DFT code, r²SCAN+rVV10 single point with Bader charges (11 atoms, 135 k-points): 11 s on 16 vCPUs (Intel Xeon)."]}}